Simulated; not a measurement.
{"material": "amorphous SiO₂/largely crystalline HfO₂ with an oxide layer of 50% Be and 50% Cs", "family": "dipole layers between amorphous silica and largely crystalline hafnia", "design": {"dopant": "Cs", "codopant": "Be", "share": 50}, "added_cations_1e14_per_cm2": {"Be": 3.63, "Cs": 3.63}, "method": "Learned potentials made this structure. NEP89 quenched the two films, and PET-MAD relaxed them, and then, with every mass set to 25 u, melted the middle of the stack at 5000 K, held it at 3200 K for 4.5 ps, cooled it to 1400 K in 9 ps and then to 100 K, and relaxed it. r²SCAN at 500 eV (PAW, Γ point, dipole correction) then relaxed it for up to 12 steps, towards 0.12 eV/Å. Atoms tagged 0 stayed where the potentials put them, and those tagged 2 moved as one body. The undoped stacks' and crystalline oxides' values were calculated beforehand in the DFT code, with the same PAW files. A threshold shift is the vacuum step of a blank, which is the same stack with a layer of HfO₂, less this stack's.", "check_against_measurements": "This method missed its check: for six elements, differences between mean shifts were 0.32 V off, where 0.25 was allowed and predicting no change gives 0.44. That supports a large change's direction, and not its size. The other quantities are unchecked. No measured shift was compared for Be. No measured shift was compared for Cs.", "limits": "There is no silicon channel, gate metal or fixed charge, and the layer was put at the interface by hand. The potentials have no explicit long-range electrostatics. PET-MAD's energies favour large dipoles more than r²SCAN's do, so it probably exaggerates differences between layers. The slab's free faces can set its gap. The melt's height is fixed by an assumed volume for each oxide, which the added thickness mostly repeats.", "note": "This is one small glass. Its step scatters from glass to glass by 0.6 to 1.2 V, depending on the layer, so only the mean of many is a prediction. A state's shares are as the DFT code divides it among the atoms, and another division would give other shares.", "zero_of_the_shifts": "The blank only adds HfO₂ to HfO₂, which should shift nothing, yet its vacuum step lies 0.26 ± 0.05 V from that of the stack with no layer, for an unknown cause. So the zero of these shifts is unsure by about that much, and those from the blank were mostly more negative than the measured ones.", "threshold_shift_of_all_cells_V": {"mean": -1.373, "standard_error": 0.101, "cells": 124, "mean_from_the_stack_with_no_layer": -1.105}, "r2SCAN": {"vacuum_step_hafnia_less_silica_eV": -0.254, "slab_gap_eV": 3.943, "highest_filled_state_shares": {"O": 0.94, "Si": 0.0, "Hf": 0.06, "Cs": 0.0, "Be": 0.0}, "lowest_empty_state_shares": {"O": 0.61, "Si": 0.35, "Hf": 0.03, "Cs": 0.01, "Be": 0.0}, "threshold_shift_V": -1.365, "largest_force_left_eV_per_angstrom": 0.074, "dopants": {"Be": {"effective_coordination_number": 2.9, "oxygen_bond_angstrom": 1.56, "share_of_its_oxygens_on_Si": 0.5, "share_of_its_oxygens_on_Hf": 0.6}, "Cs": {"effective_coordination_number": 7.46, "oxygen_bond_angstrom": 3.148, "share_of_its_oxygens_on_Si": 0.61, "share_of_its_oxygens_on_Hf": 0.48}}, "Si_O_Si_bridges": 44, "oxygens_on_one_Si": 9, "O_O_bonds": 0}, "structure_from_the_learned_potentials": {"cell_angstrom": [10.5, 10.5, 29.0], "elements": "O O O O O O Si Si O Si Si O Si Si O O O Si O O O O O Si O Si O O O O O O Si O O Si Si Si O Si O O O O Si O O O Si O O Si Si Si O Si O O O Si O Si O O O Si O O O Si O O O Hf O Hf O O Hf O O O O O Hf Hf O O O O O O Hf O Hf O O O O Hf O O O O O O Hf Hf Hf Hf O O Hf O O O Hf Hf O O O Hf O O O Hf Hf Hf O Hf O O O Hf Hf O O Hf O O O O O Hf O Cs Cs O Be O O Cs Be O Cs O Be Be", "tags": "01001011010111000000111110000110010111011001010100001110001000111111111121122112221212221211211211112221111212112222212221212222212112111211211111111111111111", "positions_angstrom": [[6.141, 8.973, 7.374], [1.644, 3.384, 13.322], [9.391, 1.949, 9.134], [10.166, 5.298, 6.328], [1.565, 8.104, 9.927], [6.963, 2.756, 8.487], [8.342, 3.23, 9.29], [9.541, 8.561, 14.644], [1.742, 6.793, 5.556], [3.182, 8.499, 10.26], [8.683, 5.002, 6.934], [9.011, 0.371, 11.241], [8.829, 3.319, 12.34], [4.896, 9.969, 15.822], [5.403, 3.307, 6.529], [3.148, 7.397, 7.733], [1.824, 9.548, 8.057], [3.17, 6.574, 6.328], [3.683, 3.306, 8.507], [4.172, 9.455, 9.124], [6.635, 8.255, 12.458], [7.379, 2.888, 13.073], [8.682, 6.707, 11.919], [3.384, 3.348, 10.128], [3.967, 7.051, 10.366], [0.199, 6.823, 6.078], [8.494, 9.266, 6.65], [4.538, 7.1, 5.6], [6.724, 8.22, 5.079], [3.212, 1.807, 10.7], [4.576, 4.38, 10.669], [7.877, 6.436, 6.713], [0.592, 8.653, 8.644], [2.062, 4.12, 10.64], [10.077, 9.801, 9.128], [9.067, 0.429, 9.604], [9.783, 6.049, 12.908], [6.764, 9.216, 13.799], [7.638, 0.006, 8.888], [7.037, 6.704, 12.039], [5.283, 9.098, 14.488], [3.407, 5.007, 6.58], [8.854, 4.558, 8.508], [0.751, 5.699, 12.285], [5.357, 8.448, 6.017], [9.186, 4.599, 13.38], [4.016, 9.436, 6.359], [3.314, 1.072, 13.226], [8.147, 7.855, 5.868], [7.968, 3.675, 6.249], [6.979, 1.038, 6.541], [7.304, 10.127, 7.362], [2.687, 0.662, 11.838], [5.043, 5.823, 9.989], [10.266, 3.381, 11.468], [4.506, 4.257, 7.496], [0.11, 7.644, 7.48], [5.345, 5.358, 8.409], [7.92, 8.452, 14.679], [3.329, 9.028, 7.808], [9.567, 7.525, 5.1], [6.842, 2.643, 6.877], [7.977, 3.452, 10.844], [9.77, 1.86, 13.341], [3.176, 9.621, 11.445], [10.069, 0.442, 12.504], [6.512, 5.556, 13.03], [10.182, 8.796, 16.085], [6.445, 6.378, 10.554], [1.11, 4.13, 11.943], [4.591, 1.1, 15.701], [1.053, 0.592, 11.864], [10.312, 3.574, 23.919], [6.824, 9.114, 18.631], [1.675, 8.124, 18.165], [10.31, 10.264, 22.394], [5.061, 9.146, 22.106], [6.839, 5.339, 20.139], [5.142, 6.569, 19.901], [5.06, 6.424, 21.907], [5.061, 3.894, 22.097], [6.808, 3.575, 23.917], [3.075, 2.513, 19.995], [8.56, 9.149, 22.101], [4.737, 1.382, 19.867], [6.81, 5.013, 22.387], [10.313, 6.38, 23.859], [10.308, 1.131, 23.871], [10.184, 2.453, 19.755], [1.56, 9.144, 22.102], [10.213, 5.402, 20.25], [3.313, 7.648, 20.059], [1.56, 7.672, 23.491], [3.165, 10.461, 20.149], [3.14, 3.838, 18.278], [8.561, 3.899, 22.105], [8.579, 10.17, 18.345], [4.895, 3.508, 13.766], [8.124, 7.535, 18.059], [6.324, 1.62, 17.096], [5.068, 1.173, 21.91], [8.56, 6.426, 21.904], [3.307, 8.82, 23.921], [5.044, 10.484, 18.503], [10.386, 10.423, 20.233], [9.98, 9.675, 13.504], [3.494, 2.576, 14.686], [1.56, 2.425, 23.496], [8.502, 6.629, 19.849], [5.06, 7.673, 23.494], [1.362, 1.84, 15.349], [7.258, 2.3, 15.582], [10.313, 5.011, 22.388], [3.311, 6.377, 23.863], [1.565, 6.421, 21.905], [10.309, 8.821, 23.918], [3.31, 10.258, 22.393], [10.319, 9.122, 18.087], [6.81, 6.381, 23.862], [6.811, 8.822, 23.92], [8.562, 1.179, 21.91], [3.445, 9.034, 18.568], [1.562, 3.892, 22.101], [3.503, 3.854, 16.272], [3.312, 3.572, 23.918], [3.311, 5.01, 22.388], [8.56, 7.676, 23.489], [5.062, 2.427, 23.492], [3.313, 1.13, 23.862], [1.331, 1.402, 19.688], [1.556, 1.172, 21.913], [6.851, 7.931, 20.265], [5.15, 7.802, 18.255], [6.811, 10.264, 22.395], [8.671, 1.145, 19.793], [1.074, 0.23, 17.858], [3.753, 5.094, 19.963], [8.561, 2.426, 23.496], [3.65, 9.249, 16.516], [1.7, 2.505, 17.891], [6.815, 1.132, 23.87], [1.781, 5.356, 18.222], [6.386, 10.05, 16.588], [1.44, 6.629, 19.684], [10.063, 7.075, 14.138], [5.929, 0.895, 11.07], [9.673, 4.018, 17.321], [6.799, 0.174, 20.275], [7.297, 1.731, 14.167], [7.138, 0.264, 13.627], [5.007, 2.697, 18.296], [6.311, 5.981, 15.948], [6.194, 4.03, 13.197], [10.221, 7.81, 19.653], [2.297, 6.739, 15.468], [7.638, 2.179, 18.451], [1.37, 1.425, 16.838], [0.699, 2.348, 14.088]]}, "structure_after_r2SCAN": {"cell_angstrom": [10.5, 10.5, 29.0], "elements": "O O O O O O Si Si O Si Si O Si Si O O O Si O O O O O Si O Si O O O O O O Si O O Si Si Si O Si O O O O Si O O O Si O O Si Si Si O Si O O O Si O Si O O O Si O O O Si O O O Hf O Hf O O Hf O O O O O Hf Hf O O O O O O Hf O Hf O O O O Hf O O O O O O Hf Hf Hf Hf O O Hf O O O Hf Hf O O O Hf O O O Hf Hf Hf O Hf O O O Hf Hf O O Hf O O O O O Hf O Cs Cs O Be O O Cs Be O Cs O Be Be", "tags": "01001011010111000000111110000110010111011001010100001110001000111111111121122112221212221211211211112221111212112222212221212222212112111211211111111111111111", "positions_angstrom": [[6.141, 8.973, 7.374], [1.598, 3.438, 13.236], [9.391, 1.949, 9.134], [10.166, 5.298, 6.328], [1.558, 8.084, 9.908], [6.963, 2.756, 8.487], [8.344, 3.228, 9.286], [9.401, 8.599, 14.578], [1.742, 6.793, 5.556], [3.168, 8.496, 10.26], [8.683, 5.002, 6.934], [8.936, 0.38, 11.213], [8.797, 3.345, 12.313], [4.705, 9.979, 15.618], [5.403, 3.307, 6.529], [3.148, 7.397, 7.733], [1.824, 9.548, 8.057], [3.17, 6.574, 6.328], [3.683, 3.306, 8.507], [4.172, 9.455, 9.124], [6.574, 8.302, 12.316], [7.336, 2.933, 13.037], [8.645, 6.747, 11.846], [3.342, 3.374, 10.114], [3.954, 7.052, 10.37], [0.199, 6.823, 6.078], [8.494, 9.266, 6.65], [4.538, 7.1, 5.6], [6.724, 8.22, 5.079], [3.116, 1.828, 10.638], [4.545, 4.388, 10.661], [7.877, 6.436, 6.713], [0.592, 8.653, 8.644], [2.031, 4.188, 10.583], [10.077, 9.801, 9.128], [9.06, 0.429, 9.594], [9.722, 6.095, 12.861], [6.648, 9.254, 13.671], [7.638, 0.006, 8.888], [7.002, 6.748, 11.97], [5.121, 9.162, 14.253], [3.407, 5.007, 6.58], [8.854, 4.558, 8.508], [0.694, 5.769, 12.227], [5.357, 8.448, 6.017], [9.144, 4.641, 13.335], [4.016, 9.436, 6.359], [3.24, 1.102, 13.14], [8.147, 7.855, 5.868], [7.968, 3.675, 6.249], [6.979, 1.038, 6.541], [7.304, 10.127, 7.362], [2.606, 0.675, 11.773], [5.024, 5.825, 9.982], [10.222, 3.454, 11.407], [4.506, 4.257, 7.496], [0.11, 7.644, 7.48], [5.345, 5.358, 8.409], [7.783, 8.474, 14.555], [3.329, 9.028, 7.808], [9.567, 7.525, 5.1], [6.842, 2.643, 6.877], [7.94, 3.455, 10.821], [9.72, 1.912, 13.251], [3.116, 9.636, 11.413], [9.997, 0.462, 12.46], [6.472, 5.601, 12.957], [9.994, 8.895, 16.01], [6.44, 6.387, 10.484], [1.062, 4.205, 11.875], [4.446, 1.123, 15.546], [0.973, 0.592, 11.796], [10.07, 3.539, 23.692], [6.605, 9.056, 18.405], [1.45, 8.076, 17.962], [10.068, 10.229, 22.166], [4.818, 9.111, 21.879], [6.572, 5.308, 19.911], [4.895, 6.588, 19.689], [4.818, 6.389, 21.68], [4.819, 3.859, 21.87], [6.566, 3.54, 23.689], [2.871, 2.521, 19.815], [8.318, 9.114, 21.874], [4.523, 1.37, 19.659], [6.568, 4.978, 22.16], [10.071, 6.345, 23.632], [10.066, 1.096, 23.643], [9.962, 2.404, 19.539], [1.317, 9.109, 21.875], [9.976, 5.368, 20.008], [3.085, 7.681, 19.844], [1.317, 7.637, 23.264], [2.958, 10.46, 19.948], [2.922, 3.846, 18.106], [8.319, 3.864, 21.878], [8.347, 10.172, 18.111], [4.841, 3.544, 13.639], [7.816, 7.454, 17.855], [6.131, 1.574, 16.966], [4.826, 1.138, 21.682], [8.318, 6.392, 21.677], [3.065, 8.785, 23.694], [4.815, 10.507, 18.259], [10.184, 10.376, 19.959], [9.885, 9.702, 13.445], [3.412, 2.639, 14.554], [1.318, 2.39, 23.268], [8.261, 6.558, 19.624], [4.818, 7.638, 23.266], [1.296, 1.807, 15.199], [7.128, 2.277, 15.5], [10.07, 4.976, 22.16], [3.069, 6.343, 23.636], [1.323, 6.386, 21.678], [10.066, 8.786, 23.691], [3.068, 10.223, 22.166], [10.18, 9.191, 18.015], [6.568, 6.346, 23.635], [6.569, 8.787, 23.692], [8.319, 1.144, 21.683], [3.185, 9.065, 18.338], [1.32, 3.857, 21.874], [3.363, 3.923, 16.109], [3.07, 3.537, 23.691], [3.069, 4.975, 22.161], [8.317, 7.642, 23.262], [4.82, 2.392, 23.265], [3.071, 1.095, 23.635], [1.144, 1.412, 19.508], [1.314, 1.137, 21.685], [6.589, 7.897, 20.06], [4.892, 7.811, 18.03], [6.568, 10.23, 22.167], [8.426, 1.128, 19.58], [1.104, 0.179, 17.713], [3.454, 5.117, 19.778], [8.319, 2.391, 23.269], [3.44, 9.26, 16.271], [1.482, 2.531, 17.706], [6.573, 1.097, 23.643], [1.551, 5.348, 17.978], [6.186, 10.001, 16.388], [1.221, 6.594, 19.459], [9.958, 7.117, 14.098], [5.862, 0.965, 11.001], [9.485, 3.981, 17.072], [6.562, 0.124, 20.046], [7.178, 1.748, 14.081], [7.051, 0.298, 13.507], [4.778, 2.689, 18.087], [6.108, 5.839, 15.881], [6.158, 4.07, 13.115], [9.973, 7.773, 19.435], [2.22, 6.759, 15.268], [7.371, 2.226, 18.352], [1.302, 1.397, 16.682], [0.656, 2.38, 13.975]]}, "run_times": ["melt and quench of 2 cells with the learned potential PET-MAD, 64 runs (158 atoms): 2,095 to 4,221 s each on 4 vCPUs (AMD EPYC, Intel Xeon).", "r²SCAN relaxation, 125 runs (158 atoms): 93 to 1,151 s each on 16 vCPUs (AMD EPYC, Intel Xeon).", "HSE06 single point, 4 runs (158 atoms): 336 to 896 s each on 16 vCPUs (AMD EPYC, Intel Xeon)."]}